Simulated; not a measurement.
{"formula": "Li5AlO4", "space_group": "Pbca", "property": "point defect", "of": {"defect": "N on O's site", "site": ["O", "8c", 0.0061, 0.5104, 0.7474]}, "method": {"name": "HSE06 supercell at one k-point, with the atoms held where r²SCAN left them after a search in PBEsol, and corrected for its size", "program": "VASP 6.6.1, with our DFT code for the band gap and the permittivities, and pydefect 0.10.1 for the correction"}, "notes": ["Each charge's spin was chosen at a k-point that splits degenerate levels, and in PBEsol unless another came close there, so a higher one may be the true one. Only the nearest neighbours are listed, so longer bonds may be left out.", "The remaining notes are on the crystal's structure and ground state.", "The gap in r²SCAN is typically 20 to 30% too narrow, by our tests."], "caution": "Some of these results are doubtful; see the notes after them.", "values": {"host_band_gap_eV": 6.63, "stable_charges": [1, 0, -1], "transition_levels": [{"charges": "+1/0", "above_valence_band_eV": 1.45, "below_conduction_band_eV": 5.18}, {"charges": "0/-1", "above_valence_band_eV": 3.25, "below_conduction_band_eV": 3.38}]}, "structure": {"cell": {"a": 8.909, "b": 9.066, "c": 9.032}, "sites": [["Li", "8c", 0.0992, 0.1445, 0.1269], ["Li", "8c", 0.1026, 0.6589, 0.8816], ["Li", "8c", 0.1315, 0.621, 0.1466], ["Li", "8c", 0.1384, 0.1018, 0.3856], ["Li", "8c", 0.1669, 0.6196, 0.6058], ["Al", "8c", 0.1162, 0.123, 0.8559], ["O", "8c", 0.0005, 0.2425, 0.9632], ["O", "8c", 0.0061, 0.5104, 0.7474], ["O", "8c", 0.2321, 0.243, 0.7519], ["O", "8c", 0.2387, 0.038, 0.9855]], "relaxed_in": "r²SCAN", "starting_structure": "a calculated one from the Materials Project"}, "ground_state": {"method": "r²SCAN", "program": "our DFT code", "energy_above_hull_meV_per_atom": 0, "magnetic_order": "none"}, "notes_on_the_results": {"notes": ["Charges from +1 to −1 were calculated, in a supercell of 80 atoms whose images lie 8.9 Å apart. There, at one mean-value k-point, away from Γ, VASP relaxed twelve defect structures with PBEsol, and then, with r²SCAN, the best at each charge that the defect held. A relaxation stops, often at its first step in the second functional, once it is predicted to gain under 4 meV more in the first or 8 meV in the second, and that gain is counted. One that runs out of steps may have up to 50 meV left. The size correction (after Kumagai and Oba) uses a static permittivity of 6.5 to 7.0 by axis. Of three sites it is on the one that is lowest at a charge of −1, by 0.12 and 0.25 eV in PBEsol. Its other charges were started only there, and on another site its levels may differ. Of the four sites that O has, only three were calculated.", "VASP then ran HSE06 on three of the defect's structures and on the perfect cell, with the atoms held. Those are the states that were stable in r²SCAN or might become so, and the hybrid hasn't tested any other charge. The valence-band top is the perfect cell's highest level, moved by r²SCAN's step from its k-point to the true top, and the gap of 6.6 eV is HSE06's by our DFT code.", "As the Fermi level rises through the gap, the defect's charge goes from +1 to 0, then −1. (+1/0) lies 1.45 eV above the valence-band top and 5.18 eV below the conduction-band bottom. (0/−1) lies 3.25 eV above the valence-band top and 3.38 eV below the conduction-band bottom.", "Counting from the valence-band top, the study from r²SCAN's energies, in the same gap, has (+1/0) at 1.50 eV; (0/−1) at 3.30 eV.", "At a charge of −1, it has 1 Al at 1.78 Å and 5 Li at 1.93 to 2.06 Å, where O had 1 Al at 1.76 Å and 5 Li at 1.96 to 2.16 Å. At a charge of 0, with one unpaired electron and 81% of the atoms' spin on one N, it has 1 Al at 1.83 Å and 5 Li at 2.02 to 2.24 Å, where O had 1 Al at 1.76 Å and 5 Li at 1.96 to 2.16 Å. At a charge of +1, with two unpaired electrons and 80% of the atoms' spin on one N, it has 1 Al at 1.93 Å and 5 Li at 2.13 to 2.39 Å, where O had 1 Al at 1.76 Å and 5 Li at 1.96 to 2.16 Å.", "HSE06 often makes so wide a gap too narrow, by a few tenths of an eV or, in the widest, by over 2 eV, so levels may lie further from one edge or both than is given, and one just inside the true gap may be missed."], "on_the_method": {"known_error": "Only two deep acceptors' levels were checked, which were 0.06 and 0.13 eV deeper than measured."}}, "run_times": {"this_property": ["Our DFT code, r²SCAN single point (80 atoms, 3×3×3 k-mesh): 9 s on 16 vCPUs (AMD EPYC).", "Our DFT code, HSE06 single point (80 atoms, 8 k-points): 1.8 min on 32 vCPUs (AMD EPYC).", "Our DFT code, r²SCAN single point with band energies (80 atoms, 36 k-points, bands at 4 k-points): 13 s on 16 vCPUs (AMD EPYC).", "Our DFT code, r²SCAN DFPT Γ-point phonons, permittivity and Born charges with their ground state (80 atoms, 3×3×3 k-mesh, further k-points of its own for the field's response): 3.8 min on 16 vCPUs (AMD EPYC).", "pydefect, finite-size charge corrections, 13 runs: 2 to 3 s each on 4 vCPUs, summing to 28 s.", "Its runs, timed or not, include those on the perfect crystal, and the semilocal search for the defect's structures."]}}